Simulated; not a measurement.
{"subject": "ZnO with F on 2.08% of the O sites (8.8×10²⁰ cm⁻³)", "series": ["Dopants on 2.08% of the O sites of ZnO (8.8×10²⁰ cm⁻³)", "F on O in ZnO"], "host": {"name": "ZnO", "space_group": "P6_3mc", "conventional_vectors_ang": {"a": [3.235, 0.0, 0.0], "b": [-1.618, 2.802, 0.0], "c": [0.0, 0.0, 5.212]}, "about": "Its lattice was relaxed beforehand in our DFT code, with r²SCAN.", "conduction_edge_at": "Γ", "valence_edge_at": "Γ"}, "cell": {"about": "One neutral dopant in a periodic cell with the undoped lattice, so the dopants form an ordered array, all of them substitutional, with no pairs, clusters or compensating defects. It doesn't show whether so much can be dissolved, or how much of it would be active in a real sample. In particular, one neutral dopant can't form a negative DX centre by taking another's electron.", "formula": "Zn48O47F", "nearest_dopants_apart_ang": 10.4, "vectors_ang": [[0.0, 0.0, -10.423], [-9.706, -5.604, 0.0], [-9.706, 5.604, 0.0]]}, "structure": {"method": "r²SCAN in VASP 6.6.1 (our patched build), on a k-mesh of 3×3×3, through Γ, with our own optimiser. PBEsol first relaxed 6 starts with no symmetry in a cell of 72 atoms: the dopant on its site, with its neighbours moved out or in, with a bond broken in either of two ways, and shaken. r²SCAN then relaxed the lowest few there, each with the symmetry that it nearly had, and the best once more with no symmetry and a bond stretched. The lowest, and up to three others that might be lower at this concentration, were then relaxed in this cell. A form with less symmetry is taken only if it's lower by about 0.03 eV. In r²SCAN, a dopant whose valence differs from the replaced atom's began with a moment, and unless one is given lost it, or was lower without it. A hybrid's own relaxation, which wasn't run, might trap a carrier that this leaves free.", "site": "O site, beside 4 Zn", "point_group": "3m", "keeps_the_site's_symmetry": true, "dopant's_move_ang": 0.02, "bonds_ang": ["Zn 2.156", "Zn 2.156", "Zn 2.156", "Zn 2.180"], "the_replaced_atom's_bonds_ang": ["Zn 1.971", "Zn 1.971", "Zn 1.971", "Zn 1.978"], "atoms_near_the_dopant_ang": ["F 0.000 0.000 0.000", "Zn 1.771 -1.022 0.682", "Zn -1.771 -1.022 0.682", "Zn 0.000 2.045 0.682", "Zn 0.000 0.000 -2.180", "O 0.000 1.859 2.607", "O 1.610 -0.929 2.607", "O -1.610 -0.929 2.607", "O -1.626 -0.938 -2.598", "O 0.000 1.877 -2.598", "O 1.625 -0.938 -2.598", "O -3.232 0.013 -0.020", "O 1.605 -2.806 -0.020", "O -1.605 -2.806 -0.020", "O 1.628 2.793 -0.020", "O -1.628 2.793 -0.020", "O 3.232 0.013 -0.020", "Zn 0.000 0.000 3.261", "Zn 0.000 -3.759 0.624", "Zn 3.255 1.880 0.624", "Zn -3.255 1.880 0.624", "Zn -3.254 0.009 -2.004", "Zn 1.619 -2.822 -2.004", "Zn -1.619 -2.822 -2.004", "Zn 1.634 2.813 -2.004", "Zn -1.634 2.813 -2.004", "Zn 3.254 0.009 -2.004"]}, "lattice_strain": {"method": "r²SCAN in VASP 6.6.1 (our patched build): the doped cell's stress, less the undoped cell's and corrected for the plane waves' cutoff and the forces left on its atoms, over the host's stiffness. This is the strain that would free the cell, to first order, averaged over the dopant's orientations. It includes the free carriers' own effect. The bands below are at the undoped lattice, and the gap's further change is the undoped host's under this strain, in r²SCAN.", "known_error": "Against measured lattices, for 17 dopants in Si, Ge, diamond, GaAs, GaSb and two oxides, the median error in the strain over the dopants' density was 0.25 Å³, or 9%, with every sign right, which passed our check. In those oxides, Nb's in SrTiO₃ was 1% too large, and Sn's in In₂O₃ 37% too small. It has no layered host.", "mean_linear_strain_percent": 0.202, "by_axis_percent": {"across c": 0.158, "along c": 0.291}, "linear_strain_over_the_dopants'_density_ang3": 2.3, "gap's_further_change_eV": -0.011}, "bands": {"method": "Each method is a self-consistent run in VASP 6.6.1 (our patched build) on the structure above, with a Gaussian smearing of 0.08 eV and no spin–orbit coupling. Our own script unfolds its orbitals by projecting them on the host's Bloch states. A doped cell's band edge is where most of the weight of the host's edge state has gone, so the dopant's own states may lie in the gap beyond it. Where the dopant splits degenerate states, an edge or valley is the mean of those that fold onto one k-point of the cell. Changes are from the same cell with no dopant, and an edge's own shift is against the mean potential at the cores of the host's atoms beyond the dopant's neighbours. A share on an atom is that of the weight within all the atoms' spheres. Carriers count as free where over half of their orbital (or 35%, if that gives a whole number of them) lies on the host's few states nearest the edge, or nearly all on its nearest dozen, and the edge itself holds some. Two filled orbitals that share one such state evenly count as one. The plane waves reach 430 eV, with the PAW files F, O_GW and Zn_GW. The undoped host's Fermi surface for that many carriers comes from fine k-meshes of its primitive cell, in the same method, at 0 K, and gives the rigid bands' values. The unfolded band's shift and slope at one pair of k-points then give the values with the dopant, and those with the same carriers in a uniform background in its place. Those points lie away from the array's Bragg planes, on HSE06's surface for the nearest of 0.5, 1, 2 or 3 carriers in the cell. An ordered array also slows an orbital just by mixing in the host's states that it folds nearby, as a random alloy wouldn't. So the slope is divided by that which the same mixture of up to 14 of the nearest would have in the rigid bands. The Fermi level and the edges keep the array's repulsion between those states, except among nearly level ones, whose mean is taken. The optical mass is ne²/ε₀ωp², with ωp unscreened, so a measured plasma edge lies lower by about √ε∞. It has no enhancement by phonons. None of these functionals has the carriers' dynamical screening, which narrows a real doped crystal's gap, and only the hybrid has part of their exchange. The absorption edge is the lowest vertical transition that the carriers don't block, whether or not it's allowed, with no excitons or band tails. The band that holds no carriers is taken to shift as its edge does. The array folds host states near the conduction edge onto each other, and the dopant's self-consistent potential mixes them. The scattering potential is the root-mean-square matrix element between those that first become nearly level, about 1.05 eV from the edge and 0.60 Å⁻¹ apart, times the cell's volume. Where a second band is nearly level at the same wavevector, the mean includes the element with it too, which may be zero by symmetry. In the Born approximation the rate of scattering between them goes as its square. It isn't a mobility, and says nothing of scattering between other states. It's left out where the dopant mixes them strongly with further levels.", "known_error": "The masses missed our check against measured plasma energies: for 10 pairs of host and dopant, HSE06's median error was 32%, and the meta-GGAs' 19 to 34%. In HSE06, Mo in In₂O₃ got no mass, and counts as a miss. P in Ge was within 1%, Sn in In₂O₃ about 10% too light, C in GaAs 45% too heavy, and Nb in SrTiO₃ 65% too light. Two labs' masses for Al in ZnO themselves differ by a factor of 1.8. The rise of the absorption edge, or of the Fermi level over the valence edge, missed our check: for 10 donors in oxides and GaN, HSE06's was always above the measured one, by a median of 0.24 eV, or 82%, and the meta-GGAs' by 0.23 to 0.29 eV. It had the right order in 39 of the 41 pairs of one lab's samples that differ by over 0.05 eV. The gap's narrowing by carriers missed our check: for Si in β-Ga₂O₃ and Zn in GaAs, HSE06 gave only about 12% of that inferred from measurements, and the meta-GGAs about 5%. In our tests on F in ZnO and Al in Si, a cutoff of 620 eV with finer grids moved the meta-GGAs' change of gap, Fermi level and mass by at most 1%. For Al in 54 atoms of Si, a finer k-mesh moved HSE06's by 3%, 1% and under 1%. The array's shape matters. For 147 dopants in two shapes of cell, scaled to one concentration, r²SCAN's change of gap differed by a median of 0.012 eV (28% of it), and for one in ten by over 0.04 eV, or more than its own size. Between two shapes of cell, for 120 donors and acceptors in r²SCAN, the dopant's effect on the Fermi level differed by a median of 0.006 eV (2% of its depth), and for one in ten by over 0.04 eV (9%). Its effect on the mass differed by under 4% of the mass for nine in ten.", "HSE06, a screened hybrid": {"k_mesh": "2×2×2, shifted off Γ", "spin": "It was run without spin.", "outcome": "Each dopant gives 1 free electron to the host's conduction band, or 8.8×10²⁰ cm⁻³.", "undoped_gap_eV": 2.513, "gap_change_eV": -0.124, "conduction_edge": {"shift_eV": -0.148, "weight_kept_percent": 99, "on_the_dopant_percent": 0.5}, "valence_edge": {"shift_eV": -0.024, "weight_kept_percent": 95, "on_the_dopant_percent": 0.1}, "free_electrons": {"with_the_dopant": {"fermi_level_above_the_conduction_edge_eV": 1.026, "fermi_level_above_the_valence_edge_eV": 3.415, "absorption_edge's_rise_eV": 1.017, "optical_mass_in_electron_masses": 0.414, "unscreened_plasma_energy_eV": 1.71}, "undoped_in_a_uniform_background": {"gap_change_eV": -0.105, "fermi_level_above_the_conduction_edge_eV": 1.038, "absorption_edge's_rise_eV": 1.049, "optical_mass_in_electron_masses": 0.411, "unscreened_plasma_energy_eV": 1.72}, "undoped_with_rigid_bands": {"fermi_level_above_the_conduction_edge_eV": 1.011, "absorption_edge's_rise_eV": 1.127, "optical_mass_in_electron_masses": 0.419, "optical_mass_by_axis": {"across c": 0.425, "along c": 0.408}, "unscreened_plasma_energy_eV": 1.7, "states_at_the_fermi_level_per_eV_cm3": 1.7e+21}}, "band_at_the_fermi_surface": {"slope_over_the_undoped_band's": 1.01, "with_only_the_seven_nearest_put_down_to_the_array": 1.01, "with_the_array's_own_slowing": 1.01, "weight_kept_percent": 99, "on_the_dopant_percent": 0.7, "mostly_in_its_shell": "s", "on_the_replaced_atom_when_undoped_percent": 1.1}, "scattering_potential_for_electrons_eV_ang3": 40.0}, "r²SCAN, a meta-GGA": {"k_mesh": "3×3×3, through Γ", "spin": "It was run without spin.", "outcome": "Each dopant gives 1 free electron to the host's conduction band, or 8.8×10²⁰ cm⁻³.", "undoped_gap_eV": 1.232, "gap_change_eV": -0.041, "conduction_edge": {"shift_eV": -0.06, "weight_kept_percent": 99, "on_the_dopant_percent": 0.5}, "valence_edge": {"shift_eV": -0.019, "weight_kept_percent": 95, "on_the_dopant_percent": 0.1}, "free_electrons": {"with_the_dopant": {"fermi_level_above_the_conduction_edge_eV": 1.052, "fermi_level_above_the_valence_edge_eV": 2.243, "absorption_edge's_rise_eV": 1.122, "optical_mass_in_electron_masses": 0.44, "unscreened_plasma_energy_eV": 1.66}, "undoped_in_a_uniform_background": {"gap_change_eV": -0.018, "fermi_level_above_the_conduction_edge_eV": 1.064, "absorption_edge's_rise_eV": 1.157, "optical_mass_in_electron_masses": 0.436, "unscreened_plasma_energy_eV": 1.67}, "undoped_with_rigid_bands": {"fermi_level_above_the_conduction_edge_eV": 1.06, "absorption_edge's_rise_eV": 1.171, "optical_mass_in_electron_masses": 0.437, "optical_mass_by_axis": {"across c": 0.443, "along c": 0.424}, "unscreened_plasma_energy_eV": 1.67, "states_at_the_fermi_level_per_eV_cm3": 1.7e+21}, "rigid_bands'_change_with_spin_orbit_coupling": {"fermi_level's_depth_eV": 0.0, "optical_mass_percent": 0}}, "band_at_the_fermi_surface": {"slope_over_the_undoped_band's": 0.99, "with_only_the_seven_nearest_put_down_to_the_array": 0.99, "with_the_array's_own_slowing": 0.99, "weight_kept_percent": 99, "on_the_dopant_percent": 0.6, "mostly_in_its_shell": "s", "on_the_replaced_atom_when_undoped_percent": 1.2}, "scattering_potential_for_electrons_eV_ang3": 28.0}, "TASK, a meta-GGA made for band gaps": {"k_mesh": "3×3×3, through Γ", "spin": "It was run without spin.", "outcome": "Each dopant gives 1 free electron to the host's conduction band, or 8.8×10²⁰ cm⁻³.", "undoped_gap_eV": 2.066, "gap_change_eV": -0.067, "conduction_edge": {"shift_eV": -0.085, "weight_kept_percent": 99, "on_the_dopant_percent": 0.5}, "valence_edge": {"shift_eV": -0.018, "weight_kept_percent": 94, "on_the_dopant_percent": 0.1}, "free_electrons": {"with_the_dopant": {"fermi_level_above_the_conduction_edge_eV": 0.975, "fermi_level_above_the_valence_edge_eV": 2.975, "absorption_edge's_rise_eV": 1.023, "optical_mass_in_electron_masses": 0.434, "unscreened_plasma_energy_eV": 1.67}, "undoped_in_a_uniform_background": {"gap_change_eV": -0.045, "fermi_level_above_the_conduction_edge_eV": 0.987, "absorption_edge's_rise_eV": 1.056, "optical_mass_in_electron_masses": 0.431, "unscreened_plasma_energy_eV": 1.68}, "undoped_with_rigid_bands": {"fermi_level_above_the_conduction_edge_eV": 0.979, "absorption_edge's_rise_eV": 1.094, "optical_mass_in_electron_masses": 0.432, "optical_mass_by_axis": {"across c": 0.439, "along c": 0.419}, "unscreened_plasma_energy_eV": 1.68, "states_at_the_fermi_level_per_eV_cm3": 1.7e+21}}, "band_at_the_fermi_surface": {"slope_over_the_undoped_band's": 0.99, "with_only_the_seven_nearest_put_down_to_the_array": 0.99, "with_the_array's_own_slowing": 0.99, "weight_kept_percent": 99, "on_the_dopant_percent": 0.6, "mostly_in_its_shell": "s", "on_the_replaced_atom_when_undoped_percent": 1.1}, "scattering_potential_for_electrons_eV_ang3": 34.0}, "LAK, a meta-GGA made for gaps and bonding": {"k_mesh": "3×3×3, through Γ", "spin": "It was run without spin.", "outcome": "Each dopant gives 1 free electron to the host's conduction band, or 8.8×10²⁰ cm⁻³.", "undoped_gap_eV": 1.462, "gap_change_eV": -0.039, "conduction_edge": {"shift_eV": -0.059, "weight_kept_percent": 99, "on_the_dopant_percent": 0.5}, "valence_edge": {"shift_eV": -0.019, "weight_kept_percent": 94, "on_the_dopant_percent": 0.1}, "free_electrons": {"with_the_dopant": {"fermi_level_above_the_conduction_edge_eV": 1.014, "fermi_level_above_the_valence_edge_eV": 2.437, "absorption_edge's_rise_eV": 1.086, "optical_mass_in_electron_masses": 0.441, "unscreened_plasma_energy_eV": 1.66}, "undoped_in_a_uniform_background": {"gap_change_eV": -0.006, "fermi_level_above_the_conduction_edge_eV": 1.026, "absorption_edge's_rise_eV": 1.131, "optical_mass_in_electron_masses": 0.437, "unscreened_plasma_energy_eV": 1.67}, "undoped_with_rigid_bands": {"fermi_level_above_the_conduction_edge_eV": 1.024, "absorption_edge's_rise_eV": 1.136, "optical_mass_in_electron_masses": 0.438, "optical_mass_by_axis": {"across c": 0.443, "along c": 0.427}, "unscreened_plasma_energy_eV": 1.67, "states_at_the_fermi_level_per_eV_cm3": 1.7e+21}}, "band_at_the_fermi_surface": {"slope_over_the_undoped_band's": 0.99, "with_only_the_seven_nearest_put_down_to_the_array": 0.99, "with_the_array's_own_slowing": 0.99, "weight_kept_percent": 99, "on_the_dopant_percent": 0.7, "mostly_in_its_shell": "s", "on_the_replaced_atom_when_undoped_percent": 1.1}, "scattering_potential_for_electrons_eV_ang3": 37.0}, "agreement": "The methods agree on the number of free carriers. At the undoped lattice the gap narrows in HSE06, r²SCAN, TASK and LAK. Against the rigid bands', the optical mass changes by no more than 8% in HSE06, r²SCAN, TASK and LAK."}, "run_times": ["PBEsol relaxation of a doped cell in VASP, 6 runs (72 atoms): 435 to 1,218 s each on 8 vCPUs (AMD EPYC).", "r²SCAN relaxation of a doped cell in VASP, 4 runs (72 to 96 atoms): 1,158 to 2,745 s each on 32 vCPUs (AMD EPYC).", "r²SCAN bands of the doped cell in VASP (96 atoms): 686 s on 32 vCPUs (AMD EPYC).", "r²SCAN bands of the undoped cell in VASP (96 atoms): 664 s on 32 vCPUs (AMD EPYC).", "r²SCAN bands of the undoped cell with carriers in a uniform background in VASP (96 atoms): 846 s on 32 vCPUs (AMD EPYC).", "TASK bands of the doped cell in VASP (96 atoms): 1,762 s on 32 vCPUs (AMD EPYC).", "TASK bands of the undoped cell in VASP (96 atoms): 1,267 s on 32 vCPUs (AMD EPYC).", "TASK bands of the undoped cell with carriers in a uniform background in VASP (96 atoms): 1,005 s on 32 vCPUs (AMD EPYC).", "LAK bands of the doped cell in VASP (96 atoms): 731 s on 32 vCPUs (AMD EPYC).", "LAK bands of the undoped cell in VASP (96 atoms): 598 s on 32 vCPUs (AMD EPYC).", "LAK bands of the undoped cell with carriers in a uniform background in VASP (96 atoms): 1,056 s on 32 vCPUs (AMD EPYC).", "HSE06 bands of the doped cell in VASP (96 atoms): 11,411 s on 32 vCPUs (AMD EPYC).", "HSE06 bands of the undoped cell in VASP (96 atoms): 7,174 s on 32 vCPUs (AMD EPYC).", "HSE06 bands of the undoped cell with carriers in a uniform background in VASP (96 atoms): 9,400 s on 32 vCPUs (AMD EPYC).", "r²SCAN stress of the doped cell in VASP (96 atoms): 2,224 s on 32 vCPUs (AMD EPYC).", "r²SCAN stress of the undoped cell in VASP (96 atoms): 1,824 s on 32 vCPUs (AMD EPYC)."]}